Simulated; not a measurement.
{"formula": "Ga4SnS7", "space_group": "Pc", "property": "band gap under pressure", "method": {"name": "r²SCAN, from cells of slightly less and more volume with the shape and atoms relaxed, at 0 K", "program": "dft", "known_error": "In our tests of r²SCAN on nine mostly stiff crystals without moments, the gap's dE/d ln V was on average 1.0 eV from the measured one and its dE/dP 7 meV per GPa, though a soft crystal's error per GPa can be many times that."}, "notes": ["The slopes leave out spin–orbit coupling, which can change them.", "The remaining notes are on the crystal's structure and ground state.", "The gap in r²SCAN is typically 20 to 30% too narrow, by our tests."], "structure": {"cell": {"a": 7.31, "b": 6.42, "c": 12.515, "beta": 106.36}, "sites": [["Ga", "2a", 0, 0.0605, 0], ["Ga", "2a", 0.2491, 0.4251, 0.508], ["Ga", "2a", 0.3703, 0.2469, 0.2424], ["Ga", "2a", 0.5044, 0.0726, 0.0022], ["Sn", "2a", 0.8489, 0.3677, 0.1984], ["S", "2a", 0.0916, 0.0642, 0.1915], ["S", "2a", 0.2163, 0.2435, 0.9294], ["S", "2a", 0.3629, 0.4198, 0.6924], ["S", "2a", 0.4771, 0.2628, 0.4367], ["S", "2a", 0.6029, 0.0608, 0.1935], ["S", "2a", 0.7325, 0.2586, 0.9565], ["S", "2a", 0.9626, 0.2702, 0.4358]], "relaxed_in": "r²SCAN", "starting_structure": "a measured one from the Crystallography Open Database"}, "values": {"gap_slope_with_pressure_meV_per_GPa": 83.5, "gap_slope_with_log_volume_eV": -2.84, "least_direct_gap_slope_with_log_volume_eV": -4.05, "hydrostatic_bulk_modulus_GPa": 34.0}, "ground_state": {"method": "r²SCAN", "program": "dft", "energy_above_hull_meV_per_atom": 0, "band_gap_eV": 2.7, "band_gap_with_spin_orbit_eV": 2.7, "magnetic_order": "none"}, "notes_on_the_results": {"notes": ["With 2% less and more volume (steps of 0.02 in ln V), and the shape and atoms relaxed, the pressure changes by +0.71 and −0.65 GPa, which is a bulk modulus of 34.0 GPa. Each 1% of volume changes a by 0.28%, b by 0.36% and c by 0.31%, and the angles too.", "The r²SCAN gap changes by +57 meV when squeezed and by −57 meV when stretched, so dE/d ln V is −2.84 eV and dE/dP is 83.5 meV per GPa.", "The least direct gap changes by +81 meV when squeezed and by −81 meV when stretched, so its dE/d ln V is −4.05 eV and its dE/dP is 119.2 meV per GPa."]}, "run_times": {"this_property": ["r²SCAN relaxation in a fixed cell, 7 runs (24 atoms, 72 k-points): from 29 s (1 step) to 86 s (6 steps) on 16 vCPUs (AMD EPYC), summing to 7.0 min.", "r²SCAN single point with band energies, 3 runs (24 atoms, bands at 39 k-points): from 21 s (18 k-points) to 22 s (24 k-points) on 16 vCPUs (AMD EPYC), summing to 65 s.", "Together these used 2.2 vCPU-hours."]}}